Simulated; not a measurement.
{"formula": "LaAuZn2In", "space_group": "I-4m2", "property": "Bader charges", "method": {"name": "r²SCAN, with Bader's analysis of the density", "program": "our DFT code", "known_error": "In our tests on over 100 crystals, our DFT code's and VASP's mean charges of an element differed by 0.01 e in the median, and by about 0.3 e at most, in perchlorates, where our DFT code's match a calculation with all the electrons."}, "notes": ["A Bader charge is not an oxidation state: in a salt it's usually smaller, and in an alloy it also counts how the atoms share the space.", "Our own script averages the atoms' charges, and gives any maximum of the density on a bond between two like atoms of a non-metal or metalloid to those atoms.", "Electrons between the atoms, as in an electride, count as an atom's unless the density has a maximum there.", "The values leave out spin–orbit coupling."], "structure": {"cell": {"a": 4.401, "c": 11.053}, "sites": [["La", "2a", 0, 0, 0], ["Au", "2c", 0, 0.5, 0.25], ["Zn", "4e", 0, 0, 0.3896], ["In", "2d", 0, 0.5, 0.75]], "relaxed_in": "r²SCAN", "starting_structure": "a calculated one from the Open Quantum Materials Database"}, "values": {"mean_charges_e": {"La": 1.56, "Au": -1.08, "Zn": -0.22, "In": -0.03}, "mean_basin_volumes_Å3": {"La": 23.5, "Au": 26.1, "Zn": 17.6, "In": 22.2}}, "ground_state": {"method": "r²SCAN", "program": "our DFT code", "energy_above_hull_meV_per_atom": 50, "magnetic_order": "none"}, "run_times": {"this_property": ["Our DFT code, r²SCAN single point with Bader charges (5 atoms, 864 k-points): 24 s on 4 vCPUs (AMD EPYC)."]}}